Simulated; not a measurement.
{"material": "amorphous SiO₂/largely crystalline HfO₂ with an oxide layer of 75% W and 25% Ge", "family": "dipole layers between amorphous silica and largely crystalline hafnia", "design": {"dopant": "W", "codopant": "Ge", "share": 25}, "added_cations_1e14_per_cm2": {"Ge": 1.81, "W": 5.44}, "method": "Learned potentials made this structure. NEP89 quenched the two films, and PET-MAD relaxed them, and then, with every mass set to 25 u, melted the middle of the stack at 5000 K, held it at 3200 K for 4.5 ps, cooled it to 1400 K in 9 ps and then to 100 K, and relaxed it. r²SCAN at 500 eV (PAW, Γ point, dipole correction) then relaxed it for up to 12 steps, towards 0.12 eV/Å. Atoms tagged 0 stayed where the potentials put them, and those tagged 2 moved as one body. The undoped stacks' and crystalline oxides' values were calculated beforehand in the DFT code, with the same PAW files. A threshold shift is the vacuum step of a blank, which is the same stack with a layer of HfO₂, less this stack's.", "check_against_measurements": "This method missed its check: for six elements, differences between mean shifts were 0.32 V off, where 0.25 was allowed and predicting no change gives 0.44. That supports a large change's direction, and not its size. The other quantities are unchecked. No measured shift was compared for Ge. No measured shift was compared for W.", "limits": "There is no silicon channel, gate metal or fixed charge, and the layer was put at the interface by hand. The potentials have no explicit long-range electrostatics. PET-MAD's energies favour large dipoles more than r²SCAN's do, so it probably exaggerates differences between layers. The slab's free faces can set its gap. The melt's height is fixed by an assumed volume for each oxide, which the added thickness mostly repeats.", "note": "This is one small glass. Its step scatters from glass to glass by 0.6 to 1.2 V, depending on the layer, so only the mean of many is a prediction. A state's shares are as the DFT code divides it among the atoms, and another division would give other shares.", "zero_of_the_shifts": "The blank only adds HfO₂ to HfO₂, which should shift nothing, yet its vacuum step lies 0.26 ± 0.05 V from that of the stack with no layer, for an unknown cause. So the zero of these shifts is unsure by about that much, and those from the blank were mostly more negative than the measured ones.", "threshold_shift_of_all_cells_V": {"mean": -0.291, "standard_error": 0.09, "cells": 120, "mean_from_the_stack_with_no_layer": -0.028}, "left_out_of_the_mean_because": "the gap was under 0.2 eV", "r2SCAN": {"vacuum_step_hafnia_less_silica_eV": -3.937, "slab_gap_eV": 0.031, "highest_filled_state_shares": {"O": 0.94, "Si": 0.05, "Hf": 0.0, "W": 0.0, "Ge": 0.0}, "lowest_empty_state_shares": {"O": 0.35, "Si": 0.0, "Hf": 0.06, "W": 0.59, "Ge": 0.0}, "threshold_shift_V": 2.041, "largest_force_left_eV_per_angstrom": 0.371, "dopants": {"Ge": {"effective_coordination_number": 4.16, "oxygen_bond_angstrom": 1.79, "share_of_its_oxygens_on_Si": 0.22, "share_of_its_oxygens_on_Hf": 0.78}, "W": {"effective_coordination_number": 4.57, "oxygen_bond_angstrom": 1.847, "share_of_its_oxygens_on_Si": 0.0, "share_of_its_oxygens_on_Hf": 0.76}}, "Si_O_Si_bridges": 44, "oxygens_on_one_Si": 8, "O_O_bonds": 0}, "structure_from_the_learned_potentials": {"cell_angstrom": [10.5, 10.5, 30.0], "elements": "O O O O Si Si O Si Si Si Si O O Si O O O O Si O O O Si O O O Si Si O Si Si Si Si O O O O Si O O O Si O Si O O O O Si O O O O O O Si Si O Si O O O O O Si O O O O Si O O Hf O O O O O O O O O O O O O O Hf O Hf O Hf O O Hf O O O O O Hf Hf O Hf O O O O O Hf O Hf Hf Hf O Hf O Hf O Hf O O O O O O Hf Hf Hf O Hf O O O Hf Hf Hf O O O O Hf Hf O W W O O O O O O O W O O O O W W O O O O Ge O W O O O Ge O O O", "tags": "111001101011111101001001001001000101011101111011100000110100111010100101112111121122211222112212121121212222222112221212121211122212112121121112111111111111111111111111111111", "positions_angstrom": [[1.402, 5.011, 11.04], [0.574, 6.901, 13.39], [1.401, 4.372, 13.673], [1.158, 9.436, 7.093], [10.282, 9.322, 7.899], [6.978, 6.223, 12.378], [3.224, 0.4, 12.345], [3.871, 9.848, 6.407], [1.074, 3.901, 12.162], [7.702, 5.45, 6.358], [3.684, 0.283, 9.232], [3.89, 6.944, 10.409], [0.713, 6.998, 9.42], [7.753, 8.783, 13.808], [4.496, 8.561, 12.46], [10.024, 3.433, 12.04], [6.388, 6.367, 6.159], [0.467, 0.566, 11.624], [8.786, 3.986, 8.751], [4.925, 8.612, 6.237], [10.269, 4.493, 9.06], [4.45, 1.598, 8.728], [5.206, 7.167, 6.92], [8.408, 0.232, 10.9], [5.641, 7.363, 8.485], [8.546, 9.056, 5.319], [3.397, 7.487, 11.823], [4.771, 2.083, 7.215], [7.656, 3.997, 5.624], [1.027, 5.454, 9.495], [1.164, 9.407, 5.481], [3.706, 4.853, 7.815], [9.131, 0.048, 5.722], [4.855, 4.948, 9.001], [3.899, 6.18, 6.88], [8.097, 3.568, 10.157], [9.299, 10.493, 7.352], [8.458, 3.56, 11.744], [5.964, 0.337, 12.242], [7.756, 7.62, 12.685], [9.624, 7.906, 7.438], [9.905, 10.074, 10.888], [3.277, 6.355, 12.958], [7.539, 0.699, 12.201], [4.568, 9.955, 10.29], [0.422, 7.996, 5.073], [2.33, 0.804, 9.918], [5.922, 6.095, 13.648], [5.23, 6.369, 9.706], [3.931, 3.467, 6.983], [6.352, 2.299, 7.083], [4.395, 0.877, 6.172], [0.125, 0.099, 5.015], [2.744, 9.601, 5.222], [8.189, 10.281, 13.404], [2.0, 1.08, 11.475], [9.46, 7.758, 5.803], [9.907, 8.693, 11.737], [7.792, 2.586, 6.429], [8.871, 6.288, 5.582], [7.915, 4.922, 12.445], [7.705, 2.283, 12.418], [6.326, 6.264, 10.9], [8.246, 1.367, 5.44], [4.571, 10.106, 11.893], [8.867, 2.793, 7.64], [2.023, 2.624, 11.87], [2.251, 5.004, 8.514], [7.91, 5.144, 7.964], [0.704, 8.279, 12.588], [3.472, 9.816, 7.995], [10.415, 9.707, 9.434], [0.196, 9.545, 15.502], [10.295, 7.399, 19.352], [1.521, 9.463, 24.982], [1.647, 0.247, 16.257], [1.148, 7.681, 15.898], [9.14, 4.674, 19.187], [3.487, 6.017, 21.266], [6.764, 5.965, 24.985], [5.219, 8.336, 19.07], [9.383, 0.644, 16.035], [1.836, 7.713, 23.165], [9.579, 9.468, 24.932], [9.575, 5.972, 24.939], [3.885, 5.972, 18.179], [6.604, 4.374, 19.599], [5.616, 0.716, 24.553], [4.366, 4.223, 22.972], [8.208, 5.969, 23.463], [5.884, 9.436, 21.234], [4.472, 7.821, 20.909], [4.366, 0.716, 22.967], [7.092, 4.218, 23.169], [2.03, 6.048, 14.417], [7.091, 0.717, 23.169], [0.801, 6.036, 21.411], [4.322, 5.975, 24.93], [8.63, 5.904, 21.318], [1.35, 4.052, 19.488], [5.62, 4.217, 24.556], [4.58, 0.607, 20.831], [7.09, 7.717, 23.171], [4.812, 4.477, 20.858], [1.839, 0.716, 23.165], [9.618, 0.717, 22.979], [9.578, 2.467, 24.934], [6.765, 9.467, 24.985], [1.836, 4.219, 23.159], [2.954, 9.465, 23.449], [4.323, 9.468, 24.922], [9.96, 0.67, 20.821], [4.223, 7.877, 17.41], [0.373, 0.715, 24.56], [9.617, 4.219, 22.98], [5.616, 7.716, 24.557], [8.475, 2.39, 21.273], [0.374, 4.216, 24.56], [1.263, 5.7, 17.785], [0.371, 7.714, 24.563], [0.719, 9.68, 21.177], [1.52, 5.962, 24.983], [8.637, 9.326, 21.155], [1.521, 2.469, 24.976], [6.236, 8.862, 14.398], [3.048, 2.148, 21.279], [7.187, 2.366, 19.807], [2.956, 5.967, 23.452], [8.206, 9.467, 23.461], [4.323, 2.468, 24.921], [10.305, 4.469, 20.956], [6.765, 2.467, 24.98], [9.932, 8.822, 17.346], [3.338, 9.457, 21.275], [8.208, 2.467, 23.459], [0.024, 7.891, 21.22], [2.955, 2.468, 23.447], [6.086, 0.68, 19.358], [5.587, 2.508, 21.057], [9.618, 7.714, 22.979], [5.998, 7.329, 16.419], [7.985, 7.559, 16.863], [7.164, 9.4, 19.685], [4.365, 7.715, 22.969], [0.687, 7.492, 17.763], [2.712, 4.603, 17.835], [9.575, 6.312, 17.098], [0.546, 2.487, 21.136], [4.037, 1.835, 15.988], [7.651, 7.313, 18.961], [2.022, 8.307, 11.646], [3.414, 1.001, 19.073], [4.114, 9.858, 17.033], [3.139, 0.893, 17.065], [6.716, 1.154, 16.044], [2.908, 4.677, 16.083], [7.512, 5.236, 16.527], [3.764, 3.733, 19.294], [7.989, 0.808, 17.096], [8.902, 4.457, 17.298], [2.283, 8.146, 18.307], [3.732, 7.342, 15.36], [10.05, 3.757, 16.249], [7.456, 9.526, 17.525], [7.458, 5.896, 20.014], [0.86, 9.445, 13.727], [1.984, 2.306, 19.737], [8.044, 2.659, 17.815], [8.741, 8.396, 15.083], [0.802, 1.033, 19.227], [5.335, 7.378, 14.66], [8.527, 0.611, 19.239], [2.231, 2.643, 17.724], [5.965, 6.286, 20.942]]}, "structure_after_r2SCAN": {"cell_angstrom": [10.5, 10.5, 30.0], "elements": "O O O O Si Si O Si Si Si Si O O Si O O O O Si O O O Si O O O Si Si O Si Si Si Si O O O O Si O O O Si O Si O O O O Si O O O O O O Si Si O Si O O O O O Si O O O O Si O O Hf O O O O O O O O O O O O O O Hf O Hf O Hf O O Hf O O O O O Hf Hf O Hf O O O O O Hf O Hf Hf Hf O Hf O Hf O Hf O O O O O O Hf Hf Hf O Hf O O O Hf Hf Hf O O O O Hf Hf O W W O O O O O O O W O O O O W W O O O O Ge O W O O O Ge O O O", "tags": "111001101011111101001001001001000101011101111011100000110100111010100101112111121122211222112212121121212222222112221212121211122212112121121112111111111111111111111111111111", "positions_angstrom": [[1.471, 4.892, 11.051], [0.538, 6.687, 13.236], [1.499, 4.192, 13.683], [1.158, 9.436, 7.093], [10.282, 9.322, 7.899], [6.912, 6.042, 12.394], [3.219, 0.329, 12.37], [3.871, 9.848, 6.407], [1.101, 3.777, 12.138], [7.702, 5.45, 6.358], [3.702, 0.279, 9.225], [3.852, 6.95, 10.405], [0.748, 6.967, 9.594], [7.557, 8.516, 14.004], [4.549, 8.562, 12.384], [10.037, 3.382, 12.076], [6.388, 6.367, 6.159], [0.473, 0.37, 11.706], [8.786, 3.986, 8.751], [4.925, 8.612, 6.237], [10.261, 4.495, 9.1], [4.45, 1.598, 8.728], [5.206, 7.167, 6.92], [8.377, 0.068, 11.07], [5.641, 7.363, 8.485], [8.546, 9.056, 5.319], [3.41, 7.531, 11.821], [4.771, 2.083, 7.215], [7.656, 3.997, 5.624], [1.046, 5.43, 9.53], [1.164, 9.407, 5.481], [3.706, 4.853, 7.815], [9.131, 0.048, 5.722], [4.842, 4.947, 9.011], [3.899, 6.18, 6.88], [8.128, 3.464, 10.163], [9.299, 10.493, 7.352], [8.47, 3.42, 11.752], [5.943, 0.333, 12.38], [7.655, 7.428, 12.82], [9.624, 7.906, 7.438], [9.874, 9.944, 10.923], [3.324, 6.439, 13.014], [7.54, 0.544, 12.374], [4.646, 10.035, 10.294], [0.422, 7.996, 5.073], [2.317, 0.689, 9.928], [5.875, 5.768, 13.671], [5.2, 6.372, 9.702], [3.931, 3.467, 6.983], [6.352, 2.299, 7.083], [4.395, 0.877, 6.172], [0.125, 0.099, 5.015], [2.744, 9.601, 5.222], [8.015, 10.02, 13.615], [1.98, 0.938, 11.482], [9.46, 7.758, 5.803], [9.839, 8.539, 11.726], [7.792, 2.586, 6.429], [8.871, 6.288, 5.582], [7.875, 4.768, 12.436], [7.817, 2.128, 12.524], [6.264, 6.206, 10.931], [8.246, 1.367, 5.44], [4.594, 10.11, 11.896], [8.867, 2.793, 7.64], [1.994, 2.482, 11.847], [2.251, 5.004, 8.514], [7.91, 5.144, 7.964], [0.627, 8.148, 12.574], [3.472, 9.816, 7.995], [10.361, 9.676, 9.45], [0.009, 8.944, 15.694], [10.618, 6.421, 19.44], [1.626, 8.752, 25.239], [1.499, -0.537, 16.653], [0.991, 7.093, 15.872], [9.067, 3.967, 19.424], [3.538, 5.3, 21.556], [6.869, 5.253, 25.242], [5.28, 7.636, 19.335], [9.268, -0.008, 16.424], [1.941, 7.001, 23.422], [9.684, 8.756, 25.19], [9.68, 5.26, 25.197], [3.998, 5.337, 18.545], [6.594, 3.63, 19.884], [5.721, 0.004, 24.811], [4.471, 3.511, 23.229], [8.313, 5.257, 23.72], [5.908, 8.764, 21.486], [4.516, 7.102, 21.156], [4.471, 0.004, 23.224], [7.197, 3.506, 23.426], [1.964, 5.939, 14.3], [7.196, 0.005, 23.426], [0.746, 5.338, 21.722], [4.427, 5.264, 25.187], [8.665, 5.258, 21.54], [1.312, 3.426, 19.732], [5.725, 3.505, 24.814], [4.598, -0.083, 21.05], [7.195, 7.005, 23.429], [4.854, 3.771, 21.123], [1.944, 0.004, 23.422], [9.723, 0.005, 23.236], [9.683, 1.755, 25.191], [6.87, 8.755, 25.242], [1.942, 3.507, 23.416], [3.059, 8.753, 23.706], [4.428, 8.756, 25.179], [10.053, -0.031, 21.052], [4.299, 7.204, 17.63], [0.478, 0.003, 24.817], [9.722, 3.507, 23.237], [5.721, 7.004, 24.815], [8.578, 1.738, 21.549], [0.479, 3.504, 24.818], [1.603, 4.877, 17.331], [0.476, 7.002, 24.82], [0.681, 8.862, 21.288], [1.625, 5.25, 25.24], [8.637, 8.512, 21.405], [1.626, 1.757, 25.233], [6.026, 8.491, 14.581], [3.113, 1.524, 21.55], [7.232, 1.65, 20.124], [3.062, 5.255, 23.709], [8.311, 8.755, 23.718], [4.428, 1.756, 25.178], [10.316, 3.759, 21.176], [6.87, 1.755, 25.238], [9.893, 7.93, 17.524], [3.383, 8.749, 21.537], [8.313, 1.755, 23.717], [-0.148, 7.115, 21.311], [3.06, 1.756, 23.704], [6.12, -0.013, 19.573], [5.647, 1.776, 21.358], [9.724, 7.002, 23.236], [6.032, 6.781, 16.527], [8.021, 6.847, 17.049], [7.171, 8.671, 19.943], [4.47, 7.003, 23.226], [0.724, 6.574, 17.738], [3.058, 3.864, 17.922], [9.611, 5.466, 17.204], [0.632, 1.8, 21.444], [3.801, 0.951, 16.062], [7.747, 6.595, 19.18], [2.012, 8.334, 11.768], [3.407, 0.366, 19.362], [4.067, 9.185, 17.411], [3.011, 0.168, 17.322], [6.582, 0.398, 16.282], [3.913, 3.587, 16.489], [7.381, 4.638, 16.866], [3.782, 3.026, 19.581], [7.81, 0.113, 17.402], [8.768, 3.7, 17.483], [2.296, 7.306, 18.224], [3.712, 6.725, 15.59], [9.718, 2.89, 16.333], [7.446, 8.798, 17.822], [7.512, 5.148, 20.197], [0.619, 9.128, 13.911], [2.018, 1.723, 20.011], [7.886, 1.948, 18.111], [8.528, 7.977, 15.28], [0.84, 0.434, 19.476], [5.283, 6.917, 14.811], [8.554, -0.1, 19.591], [2.277, 1.989, 17.96], [6.018, 5.584, 21.149]]}, "run_times": ["melt and quench of 2 cells with the learned potential PET-MAD, 64 runs (174 atoms): 2,269 to 6,109 s each on 4 vCPUs (AMD EPYC, Intel Xeon).", "r²SCAN relaxation, 127 runs (174 atoms): 127 to 1,361 s each on 16 vCPUs (AMD EPYC, Intel Xeon).", "HSE06 single point, 4 runs (174 atoms): 421 to 807 s each on 16 vCPUs (AMD EPYC, Intel Xeon)."]}